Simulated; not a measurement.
{"formula": "La3CuAg2", "space_group": "P4/mmm", "property": "orbital make-up of the electronic states", "method": {"name": "r²SCAN, with Löwdin's projections of the states", "program": "our DFT code", "known_error": "In our tests on 61 crystals, our DFT code and VASP agreed within 0.05 eV on a centre and 1 point on a share nine times in ten, but another choice of orbitals often changes a share by 10 to 60% of itself, and typically moves a centre by 0.1 eV, or by 0.3 for an early metal's d and 0.7 for a metal's p."}, "notes": ["Our DFT code projects the states on free atoms' orbitals, made orthogonal by Löwdin's method, and our own script averages over energy, so counts and shares are approximate.", "A shell's centre is the mean energy of the middle 80% of its filled states, over all its element's atoms, and its marks are the means around their 10% and 90% points. Its count includes its share of the bonds, so a formally empty shell has one too.", "Energies are from the Fermi level, and states are counted down to −12 eV, or −17 for La 5d. A shell may have gaps between its marks, so its centre is a mean and needn't be a level. Weight in a distant band can pull a mark far out, and the centre too.", "Densities of states are of both spins, and are converged to about 5%, except beside narrow peaks and in dips. Those at the Fermi level are averaged over about 0.1 eV, so beside a steep edge they take in its tail.", "The rest of the states lies in shells that aren't named, such as most elements' outer s, or in no orbital, as between the atoms. Most metals' empty p shells aren't projected on, so their neighbours' counts and shares take in part of that weight.", "The d shell of La is wide enough to take in part of the neighbours' states, so its weight in the filled states and at the Fermi level can be too high.", "The f shell of La is empty in the free atom, so its count is mixed in from other states, and its weight in the filled states and at the Fermi level depends much on the projection."], "structure": {"cell": {"a": 3.748, "c": 11.341}, "sites": [["La", "1a", 0, 0, 0], ["La", "2g", 0, 0, 0.3464], ["Cu", "1d", 0.5, 0.5, 0.5], ["Ag", "2h", 0.5, 0.5, 0.1722]], "relaxed_in": "r²SCAN", "starting_structure": "a calculated one from the Alexandria database"}, "values": {"filled_shells": {"La 5d": {"electrons_per_atom": 2.3, "centre_eV": -1.72, "lower_mark_eV": -4.4, "upper_mark_eV": -0.2}, "La 4f": {"electrons_per_atom": 0.2, "centre_eV": -1.39, "lower_mark_eV": -4.5, "upper_mark_eV": -0.1}, "Cu 3d": {"electrons_per_atom": 9.7, "centre_eV": -2.99, "lower_mark_eV": -3.3, "upper_mark_eV": -2.6}, "Ag 4d": {"electrons_per_atom": 9.7, "centre_eV": -5.07, "lower_mark_eV": -5.3, "upper_mark_eV": -4.7}}, "states_at_the_fermi_level_per_eV_per_atom": 0.77, "mean_states_per_eV_per_atom_in_ranges_from_the_fermi_level": {"−1.5 to 0 eV": 0.63, "−0.3 to 0 eV": 0.87, "0 to 0.3 eV": 1.08, "0 to 1.5 eV": 1.25}, "shares_at_the_fermi_level_percent": {"La 5d": 66, "La 4f": 8, "Cu 3d": 3, "Ag 4d": 3, "the rest": 20}, "states_at_the_fermi_level_per_eV_per_atom_of_its_element": {"La 5d": 1.02, "La 4f": 0.12, "Cu 3d": 0.13, "Ag 4d": 0.063}}, "ground_state": {"method": "r²SCAN", "program": "our DFT code", "energy_above_hull_meV_per_atom": 24, "magnetic_order": "none"}, "notes_on_the_results": {"notes": ["Within 1.5 eV of the Fermi level the density of states, per eV and atom and averaged over about 0.1 eV, is highest (2.44) at the upper end of that range. Within 1.5 eV of the Fermi level it is lowest (0.21) at the lower end of that range."]}, "run_times": {"this_property": ["Our DFT code, r²SCAN single point with density of states (6 atoms, 300 k-points, 1,944-point k-mesh for the density of states): 37 s on 4 vCPUs (AMD EPYC)."]}}